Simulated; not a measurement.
{"formula": "NiRuSb4", "space_group": "P2/m", "property": "Mössbauer parameters", "of": {"nucleus": "99Ru"}, "method": {"name": "r²SCAN", "program": "dft", "known_error": "In our tests its isomer shifts missed 11 measured ones by 0.06 mm/s on average, of a range of 1.9."}, "notes": ["The parameters are for atoms at rest. Velocities are for the γ ray of 89.4 keV. The coupling is eQVzz, for the excited level's tabulated quadrupole moment Q of +231 mb (Stone, IAEA, INDC(NDS)-0833, 2021).", "The hyperfine field rests on the calculated magnetic order, leaves out its orbital and dipolar parts, which can be as large, and isn't given as a value. In our tests on two oxides, with parallel spins, it was 0.9 and 2.9 times the measured one.", "The isomer shift is against Ru metal, from the density at the nucleus by a straight line that is fitted to the measured shifts of 11 sites. Four of those are complex ions, which we calculated in salts of our own choice. We haven't compared this nucleus's calculated couplings with measured ones.", "Spin–orbit coupling is left out, which can move the gradients at and beside Sb. In our tests it moved some heavy elements' by next to nothing, and Bi's in Bi₂Se₃ by over half.", "The gradients are those of the magnetic state, whose order, uneven filling of the orbitals or slight distortion can give a site a gradient or an asymmetry that the structure's symmetry forbids.", "The remaining notes are on the crystal's structure and ground state.", "The magnetic orders were compared without spin–orbit coupling, which is strong on Ru, and can change which is lowest.", "r²SCAN can give a metal moments that are too large, or that the real one lacks, and can choose the wrong order."], "caution": "The crystal's structure or ground state is in some doubt; see the notes after the results.", "structure": {"cell": {"a": 5.707, "b": 3.45, "c": 6.533, "beta": 90.18}, "sites": [["Ni", "1a", 0, 0, 0], ["Ru", "1h", 0.5, 0.5, 0.5], ["Sb", "2m", 0.1895, 0, 0.6432], ["Sb", "2n", 0.2996, 0.5, 0.1365]], "relaxed_in": "r²SCAN", "starting_structure": "a calculated one from the Open Quantum Materials Database"}, "values": {"sites": {"Ru": {"isomer_shift_mm_per_s": -0.52, "quadrupole_coupling_mm_per_s": 0.88, "Vzz_1e21_V_per_m2": 11.3, "asymmetry": 0.61, "Vzz_axis": "along b", "contact_hyperfine_field_T": null}}}, "ground_state": {"method": "r²SCAN", "program": "dft", "energy_above_hull_meV_per_atom": 34, "magnetic_order": "antiferromagnetic", "kind_of_order_is_decided_in_this_method": false}, "notes_on_the_results": {"notes": ["At Ru the calculation gives a contact hyperfine field of size 1.5 T.", "By Löwdin's projections, Ru's d orbitals hold 7.59 electrons, and dxy + dx²−y² − (dxz + dyz)/2 − dz² is +0.11, with z along the axis of Vzz. These counts move charge from anions to cations, so they compare only between sites with like neighbours, and to about 0.03 electron. A positive imbalance makes Vzz more positive, but uneven p orbitals, which aren't counted, often outweigh it.", "The remaining notes are on the crystal's structure and ground state.", "The magnetic order is undecided, since the lowest states are too close to rank with confidence."]}, "run_times": {"this_property": ["r²SCAN single point with electric field gradients, 2 runs (12 atoms, spin-polarised): 39 s (336 k-points) and 84 s (720 k-points) on 16 vCPUs (AMD EPYC).", "r²SCAN single point (12 atoms, 336 k-points, spin-polarised): 53 s on 16 vCPUs (AMD EPYC).", "Together these used 47 vCPU-minutes."]}}